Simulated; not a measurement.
{"formula": "IrSn4", "space_group": "P3_121", "property": "core-level shift in X-ray photoemission", "of": {"line": "Sn 3d", "reference": "white tin, in space group 141"}, "method": {"name": "r²SCAN without spin–orbit coupling, with a core electron lifted to the Fermi level on one atom in a supercell of 90 atoms, and the valence electrons relaxed (ΔSCF). Our own script subtracts the reference crystal's result", "program": "VASP 6.6.1", "known_error": "In our tests on 43 lines of metals it missed the measured shifts by 0.3 eV on average, and Pd's and Pt's in intermetallics were about 0.6 too high."}, "notes": ["The sites of Sn are numbered as the structure lists them, and a value without a site is the mean over its atoms.", "A positive shift is a higher binding energy than the reference's. The initial-state part is from the level's depth in the ground state, and the screening part is positive where the hole is screened less well than in the reference. Satellites, vibrations and surfaces are left out.", "The level's depth is from the crystal's own cell, and the screening part from two runs of the supercell with the same settings, with the hole and without. There the hole's atom is a species of its own, and the others may have softer PAW files.", "The reference was calculated at its measured structure.", "The remaining notes are on the crystal's structure and ground state.", "r²SCAN puts grey tin, the reference for Sn, about 0.1 eV per atom too far below white tin, the metal (against the real difference in Mehl et al., arXiv:2010.07168). So a metal's formation energy can be about 0.1 eV too high for each Sn atom, as our fit to measured intermetallics also finds, with a wide scatter. That changes its energy above the hull only where elemental Sn is a competing phase."], "structure": {"cell": {"a": 6.849, "c": 8.617}, "sites": [["Ir", "3a", 0.3117, 0, "1/3"], ["Sn", "3b", 0.0842, 0, "5/6"], ["Sn", "3b", 0.6289, 0, "5/6"], ["Sn", "6c", 0.2341, 0.4952, 0.9344]], "relaxed_in": "r²SCAN", "starting_structure": "a calculated one from the Materials Cloud three-dimensional crystals database, as copied in the data set Massive Atomic Diversity"}, "values": {"binding_energy_from_the_fermi_level_eV": 485.05, "binding_energy_shift_eV": 0.15, "initial_state_part_eV": 0.0, "screening_part_eV": 0.16, "binding_energy_from_the_fermi_level_by_site_eV": {"Sn1": 485.07, "Sn2": 484.96, "Sn3": 485.1}, "binding_energy_shift_by_site_eV": {"Sn1": 0.17, "Sn2": 0.06, "Sn3": 0.2}, "initial_state_part_by_site_eV": {"Sn1": 0.02, "Sn2": -0.1, "Sn3": 0.03}, "screening_part_by_site_eV": {"Sn1": 0.15, "Sn2": 0.15, "Sn3": 0.17}, "counted_from": "the Fermi level", "reference_counted_from": "the Fermi level"}, "ground_state": {"method": "r²SCAN", "program": "our DFT code", "energy_above_hull_meV_per_atom": 13, "magnetic_order": "none"}, "run_times": {"this_property": ["VASP, r²SCAN ground state with its core levels, 2 runs: 51 s (2 atoms, 4,320 k-points) and 9.3 min (15 atoms, 288 k-points) on 16 vCPUs (AMD EPYC).", "VASP, r²SCAN ΔSCF core-level binding energy from a ground state and a core-hole run, 4 runs: from 2.8 min (32 atoms, 3×3×3 k-mesh) to 39 min (90 atoms, 18 k-points) on 16 vCPUs (AMD EPYC), summing to 84 min.", "Together these used 25 vCPU-hours.", "Its runs, timed or not, include those on its reference."]}}